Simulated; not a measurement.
{"formula": "AuPSe4", "space_group": "P-1", "property": "Mössbauer parameters", "of": {"nucleus": "197Au"}, "method": {"name": "r²SCAN+rVV10", "program": "dft", "known_error": "Those of linear gold(I) were 11 to 38% too small, and those of square-planar gold(III) up to 1.9 mm/s off, most of all where the measured one is near zero."}, "notes": ["Spin–orbit coupling is left out, which can move the gradients at and beside Au. In our tests it moved some heavy elements' by next to nothing, and Bi's in Bi₂Se₃ by over half."], "caution": "The crystal's structure or ground state is in some doubt; see the notes after the results.", "structure": {"cell": {"a": 6.006, "b": 7.305, "c": 8.067, "alpha": 82.4, "beta": 96.17, "gamma": 80.42}, "sites": [["Au", "1a", 0, 0, 0], ["Au", "1h", 0.5, 0.5, 0.5], ["P", "2i", 0.1959, 0.7225, 0.739], ["Se", "2i", 0.1219, 0.2545, 0.1452], ["Se", "2i", 0.1552, 0.7496, 0.4615], ["Se", "2i", 0.331, 0.9574, 0.8402], ["Se", "2i", 0.4295, 0.4465, 0.7984]], "relaxed_in": "r²SCAN+rVV10", "starting_structure": "a calculated one from the Open Quantum Materials Database"}, "values": {"sites": {"Au1": {"isomer_shift_mm_per_s": null, "quadrupole_splitting_mm_per_s": 1.63, "Vzz_1e21_V_per_m2": 15.4, "asymmetry": 0.12, "Vzz_axis": "at 89° to its shortest bond (to Se)"}, "Au2": {"isomer_shift_mm_per_s": null, "quadrupole_splitting_mm_per_s": 1.59, "Vzz_1e21_V_per_m2": 15.0, "asymmetry": 0.03, "Vzz_axis": "at 87° to its shortest bond (to Se)"}}}, "ground_state": {"method": "r²SCAN+rVV10", "program": "dft", "energy_above_hull_meV_per_atom": 0, "magnetic_order": "none"}, "notes_on_the_results": {"notes": ["The parameters are for atoms at rest. Velocities are for the γ ray of 77.3 keV. The splitting has the sign of eQVzz, for the ground level's tabulated quadrupole moment Q of +547 mb (Stone, IAEA, INDC(NDS)-0833, 2021). A site's number counts its element's sites in the structure's order.", "At Au1 the isomer shift comes out as +1.64 mm/s.", "At Au2 the isomer shift comes out as +1.57 mm/s.", "By Löwdin's projections in the DFT code, Au1's d orbitals hold 9.46 electrons, and dxy + dx²−y² − (dxz + dyz)/2 − dz² is −0.40, with z along the axis of Vzz; Au2's d orbitals hold 9.46 electrons, and dxy + dx²−y² − (dxz + dyz)/2 − dz² is −0.41, with z along the axis of Vzz. These counts move charge from anions to cations, so they compare only between sites with like neighbours, and to about 0.03 electron. A positive imbalance makes Vzz more positive, but uneven p orbitals, which aren't counted, often outweigh it.", "The isomer shift is against a source in Pt, from the density at the nucleus by a straight line that is fitted to the measured shifts of 12 sites. It misses those by nearly a fifth of their range, so the shift isn't given as a value.", "The remaining notes are on the crystal's structure and ground state.", "The crystal's relaxation moved far from the starting structure.", "At its size, the gap in r²SCAN+rVV10 is typically 20 to 40% too narrow, by our tests, and can be under half the real one."]}, "run_times": {"this_property": ["r²SCAN+rVV10 single point with electric field gradients (12 atoms, 120 k-points): 2.2 min on 4 vCPUs (Intel Xeon).", "r²SCAN+rVV10 single point (12 atoms, 120 k-points): 19 s on 16 vCPUs (AMD EPYC).", "Together these used 14 vCPU-minutes."]}}